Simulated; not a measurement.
{"formula": "Ag2Ni2PtO6", "space_group": "C2/m", "property": "magnetic ground state among collinear orders", "method": {"name": "r²SCAN+U (U = 2.4 eV on Ni)", "program": "dft", "known_error": "On oxides and halides with a U in our tests, it told rightly whether a magnet has a net moment or is an antiferromagnet in 158 of 184, missed measured ordered moments by 0.3 μB on average, and gave an order to 10 of 11 that really have none. Its competing phases and elements may have used any of our builds. Put on one zero, their energies agreed within 0.13 meV per atom in nine of ten, but about one magnetic run in fifty ended in another state."}, "notes": ["The moments are spins alone, and a site's is that within a sphere whose radius is about 0.4 of its atom's shortest bond.", "A label such as O1 counts that element's sites, in the structure's order.", "The values with spin–orbit coupling rest on a further run, with no atom moved and the spins started along c. All the others leave it out.", "The polarisation is averaged over about 0.1 eV."], "caution": "Some of these results are doubtful; see the notes after them.", "structure": {"cell": {"a": 5.251, "b": 8.896, "c": 5.892, "beta": 108.18}, "sites": [["Ag", "4g", 0, 0.3187, 0], ["Ni", "4h", 0, 0.3349, 0.5], ["Pt", "2c", 0, 0, 0.5], ["O", "4i", 0.3924, 0, 0.6967], ["O", "8j", 0.112, 0.1664, 0.3219]], "relaxed_in": "r²SCAN+U (U = 2.4 eV on Ni)", "starting_structure": "a calculated one from the Alexandria database"}, "values": {"magnetic_order": "ferromagnetic", "kind_of_order_is_decided_in_this_method": true, "net_moment_μB_per_formula_unit": 2.0, "magnetisation_T": 0.18, "site_moments_μB": {"Ag": -0.17, "Ni": 1.45, "Pt": -0.14, "O1": -0.08, "O2": -0.09}, "spin_polarisation_at_fermi_level_percent": 100, "whole_band_gap_of_the_insulating_spin_eV": 2.04, "with_spin_orbit": {"sizes_of_spin_moments_μB": {"Ag": 0.17, "Ni": 1.45}, "net_spin_moment_μB_per_formula_unit": 2.04}, "without_it_on_the_same_k_points": {"sizes_of_spin_moments_μB": {"Ag": 0.17, "Ni": 1.45}, "net_spin_moment_μB_per_formula_unit": 2.0}, "list_of_orders": [{"order": "parallel spins", "energy_meV_per_magnetic_atom": 0}, {"order": "spins opposed in all of the Ni–Ni pairs at 2.94 Å, all at 3.03 Å and all at 5.85 Å", "energy_meV_per_magnetic_atom": 27}, {"order": "spins opposed in none of the Ni–Ni pairs at 2.94 Å, all at 3.03 Å and all at 5.85 Å", "energy_meV_per_magnetic_atom": 36}, {"order": "spins opposed in none of the Ni–Ni pairs at 2.94 Å, all at 3.03 Å and none at 5.85 Å", "energy_meV_per_magnetic_atom": 55}]}, "ground_state": {"method": "r²SCAN+U", "program": "dft", "energy_above_hull_meV_per_atom": 81}, "notes_on_the_results": {"notes": ["By their coarse meshes of k-points, the list's energies can be several meV off.", "The pairs that O bridges at over 140° are Ag–O–Ni at 4.26 Å (151°), all opposed.", "This is the lowest state found from 14 collinear starts. The list's distances and energies, per Ni, are from rougher runs with fewer k-points, on the structure relaxed from parallel spins. With the two compared states relaxed and with the full k-points, the best other state lies 20 meV per Ni higher. The list leaves out further states, from +65 up.", "The electrons with a U may settle in several states, and this is the lowest that a search found in this cell.", "It is a half-metal, with its gap in the minority spin.", "The crystal comes out as a metal with its U, which suits insulators: a U favours moments, and an order of charges or orbitals that would open a gap can be missed."]}}